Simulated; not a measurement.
{"formula": "Y2GaGe2", "space_group": "P4/mbm", "property": "relaxed structure and formation energy", "method": {"name": "r²SCAN", "program": "dft", "known_error": "On alloys and other crystals with few anions or none in our tests, it missed measured formation enthalpies by 0.05 eV per atom and volumes by 1.5% on average. Its competing phases and elements may have used any of our builds. Put on one zero, their energies agreed within 0.13 meV per atom in nine of ten, but about one magnetic run in fifty ended in another state."}, "notes": ["A learned potential took the relaxation's first steps, and DFT finished it. No distortion of lower symmetry was looked for, except any that an order of spins or orbitals brings, so the crystal may be unstable against one.", "The hull is built from a list of measured and predicted phases of these elements, in the same method. Most of those were relaxed by a learned potential and then loosely by DFT, which in a few left the potential's cell as it was.", "In our tests the cohesive energies of 22 transition metals missed by 0.4 eV per atom on average, and a compound carries its elements' errors in proportion.", "The states at the Fermi level are averaged over about 0.1 eV.", "The formation energy is relative to hcp Y (ferromagnetic in r²SCAN, unlike the real metal; the moments lower that metal by about 40 meV per Y atom), α-Ga and diamond Ge."], "values": {"formation_energy_eV_per_atom": -0.79, "energy_above_hull_meV_per_atom": 50, "cohesive_energy_eV_per_atom": 4.56, "band_gap_eV": 0.0, "states_at_fermi_level_per_eV_per_atom": 0.41, "unenhanced_sommerfeld_coefficient_mJ_per_K2_per_mol_of_atoms": 0.97, "density_g_per_cm3": 6.01, "volume_Å3_per_atom": 21.72, "magnetic_order": "none", "dimensions_of_bonding": 3, "is_polar": false, "nearest_neighbours_Å": {"Ge–Ge": 2.5, "Ga–Ge": 2.85, "Y–Ge": 2.9}, "neighbours": {"Y": "6 Ge (2 at 2.90 and 4 at 3.05 Å), 4 Ga at 3.37 Å and 5 Y (1 at 3.66 and 4 at 3.74 Å)", "Ga": "4 Ge at 2.85 Å and 8 Y at 3.37 Å", "Ge": "1 Ge at 2.50 Å, 2 Ga at 2.85 Å and 6 Y (2 at 2.90 and 4 at 3.05 Å)"}, "lowest_mixture_of_other_formulas": [{"formula": "Y2Ge3", "space_group": "Fmmm", "share_of_atoms": 0.5, "formation_energy_eV_per_atom": -0.826, "structure_is_from": "our own calculations"}, {"formula": "YGa2", "space_group": "P6/mmm", "share_of_atoms": 0.3, "formation_energy_eV_per_atom": -0.773, "structure_is_from": "the Materials Project"}, {"formula": "YGe", "space_group": "Cmcm", "share_of_atoms": 0.2, "formation_energy_eV_per_atom": -0.977, "structure_is_from": "the Materials Project"}], "energy_above_that_mixture_meV_per_atom": 50}, "structure": {"cell": {"a": 7.193, "c": 4.197}, "sites": [["Y", "4g", 0.1798, 0.6798, 0], ["Ga", "2b", 0, 0, 0.5], ["Ge", "4h", 0.3772, 0.8772, 0.5]], "relaxed_in": "r²SCAN", "before_relaxation": {"source": "a calculated one from the Alexandria database", "space_group": "P4/mbm", "cell": {"a": 7.244, "c": 4.205}, "sites": [["Y", "4g", 0.1791, 0.6791, 0], ["Ga", "2b", 0, 0, 0.5], ["Ge", "4h", 0.3764, 0.8764, 0.5]]}}, "notes_on_the_results": {"notes": ["Another structure of this formula, one from Alexandria in space group Immm, lies 13 meV per atom below the crystal. That structure has a formation energy of −0.803 eV per atom and 21.6 Å³ per atom, and is listed with 5 atoms in its primitive cell. On its own mesh of k-points, that structure's gap is zero in r²SCAN.", "No lower state came from starting with parallel spins."]}, "run_times": {"relaxation_and_ground_state": ["The learned potential PET-MAD, first guess at the structure, which DFT may not use (10 atoms): 12 s on 4 vCPUs (AMD EPYC).", "r²SCAN single point, 5 runs (10 atoms): from 12 s (160 k-points, light settings) to 24 s (400 k-points) on 4 vCPUs (Intel Xeon), summing to 1.7 min.", "r²SCAN relaxation, 2 runs (10 atoms, 5 steps): 7 s (400 k-points) and 11 s (180 k-points) on 16 vCPUs.", "r²SCAN single point with band energies (10 atoms, 192 k-points, bands at 128 k-points): 8 s on 16 vCPUs (Intel Xeon).", "Together these used 15 vCPU-minutes."]}}